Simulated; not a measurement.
{"formula": "NaY(BH4)4", "space_group": "C222_1", "property": "surface energy and band edges", "of": {"face": "(1 0 0)", "termination": "half a plane of H, with 2 H (out of B2H2) at 0.79 Å, 2 B (out of B2H2) at 1.01 Å, 2 H at 1.55 Å, half a plane of H at 1.84 Å and 2 H at 1.98 Å beneath it as cut"}, "method": {"name": "r²SCAN on a slab, with HSE06 for the band edges that are marked so", "program": "dft", "known_error": "In our tests on ten faces, ionisation energies were on average 0.4 eV off in HSE06 and 0.8 in r²SCAN, and up to 1.1 and 1.7 too low (MgO), and seven faces' affinities 0.3 and 0.4 eV off on average, and up to 0.9 and 1.2; the surface energy is untested."}, "notes": ["The band edges are the crystal's own, and leave out the face's states in the gap.", "The cut isn't flat, but goes round some atoms.", "The slab is bare and stoichiometric. A learned potential (PET-OMat) chose its cut and starting positions, from which r²SCAN relaxed it, with its middle held. A reconstruction may have been missed.", "The remaining notes are on the crystal's structure and ground state.", "The gap in r²SCAN is typically 20 to 30% too narrow, by our tests."], "caution": "Some of these results are doubtful; see the notes after them.", "structure": {"cell": {"a": 8.561, "b": 12.145, "c": 9.133}, "sites": [["Na", "4a", 0.0645, 0, 0], ["Y", "4b", 0, 0.6547, 0.25], ["B", "8c", 0.0019, 0.2276, 0.9698], ["B", "8c", 0.2382, 0.4614, 0.7508], ["H", "8c", -0.0003, 0.1729, 0.4211], ["H", "8c", 0.0314, 0.3241, 0.9998], ["H", "8c", 0.102, 0.1976, 0.8807], ["H", "8c", 0.125, 0.2255, 0.5942], ["H", "8c", 0.1411, 0.4948, 0.8395], ["H", "8c", 0.1438, 0.0149, 0.7433], ["H", "8c", 0.1755, 0.466, 0.6291], ["H", "8c", 0.236, 0.1362, 0.2764]], "relaxed_in": "r²SCAN", "starting_structure": "a calculated one from the Materials Project", "slab": {"atoms": 220, "thickness_A": 21.4, "surface_cell": {"a": 9.13, "b": 12.15, "gamma": 90.0}}}, "values": {"surface_energy_J_per_m2": 0.09, "ionisation_energy_eV": 9.37, "electron_affinity_eV": 2.96, "ionisation_energy_hse06_eV": 9.95, "electron_affinity_hse06_eV": 2.73, "gap_at_face_eV": 5.7, "filled_surface_states_above_valence_top_eV": 0.7, "tensile_surface_stress_averaged_over_directions_N_per_m": 0.0, "outer_atoms_move_out_from_slab_middle_A": {"H": -0.07}}, "ground_state": {"method": "r²SCAN", "program": "dft", "energy_above_hull_meV_per_atom": 14, "magnetic_order": "none"}, "notes_on_the_results": {"notes": ["Relaxing moves Na atoms by up to 1.3 Å, so the values are of a face that has rearranged, and may no longer end as it was cut.", "The face is weakly bound and r²SCAN lacks long-range dispersion forces, so its surface energy may be too low.", "The gap is wider than any in our tests, so the band edges may be off by more than in those.", "The cut breaks 7.2 Na–H (2.45 to 2.55 Å) bonds per nm², besides 3.6 Na–H (2.85 Å) contacts, for the two new faces together."]}, "run_times": {"this_property": ["The learned potential PET-OMat, first guess at the structure, which DFT may not use (44 atoms): 22 s on 4 vCPUs (AMD EPYC).", "The learned potential PET-OMat, screening and relaxations of candidate slabs, 7 runs: from 9 s (at most 128 atoms) to 23 min (at most 200 atoms, 8 faces) on 16 vCPUs (AMD EPYC), summing to 59 min.", "r²SCAN relaxation in a fixed cell, 8 runs (cell with vacuum): from 36 s (132 atoms, 4 k-points, 5 steps) to 97 s (220 atoms, 4 k-points, 8 steps) on 16 vCPUs (AMD EPYC), summing to 8.0 min.", "r²SCAN single point, 12 runs: from 10 s (44 atoms, 42 k-points) to 71 s (132 atoms, 6 k-points, cell with vacuum) on 16 vCPUs (AMD EPYC), summing to 6.9 min.", "r²SCAN single point, 3 runs (44 atoms): from 15 s to 26 s (both of those: 36 k-points) on 4 vCPUs (AMD EPYC), summing to 64 s.", "r²SCAN single point with band energies, 4 runs (cell with vacuum): from 43 s (132 atoms, 9 k-points, bands at 14 k-points) to 2.5 min (220 atoms, 6 k-points, bands at 14 k-points) on 16 vCPUs (AMD EPYC), summing to 5.6 min.", "r²SCAN single point with band energies, 2 runs (44 atoms, bands at 1 k-point): 16 s (16 k-points) and 17 s (3×3×3 k-mesh) on 4 vCPUs (AMD EPYC).", "HSE06 single point with band energies (44 atoms, 16 k-points, bands at 2 k-points): 20 s on 16 vCPUs (AMD EPYC).", "HSE06 single point, 2 runs (cell with vacuum): 43 s (88 atoms, 4 k-points) and 57 s (132 atoms, 2 k-points) on 16 vCPUs (AMD EPYC).", "Together these used 22 vCPU-hours.", "These runs were for 5 cuts of its faces together."]}}